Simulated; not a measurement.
{"material": "amorphous SiO₂/largely crystalline HfO₂ with an oxide layer of 75% Ca and 25% Ra", "family": "dipole layers between amorphous silica and largely crystalline hafnia", "design": {"dopant": "Ca", "codopant": "Ra", "share": 25}, "added_cations_1e14_per_cm2": {"Ca": 5.44, "Ra": 1.81}, "method": "Learned potentials made this structure. NEP89 quenched the two films, and PET-MAD relaxed them, and then, with every mass set to 25 u, melted the middle of the stack at 5000 K, held it at 3200 K for 4.5 ps, cooled it to 1400 K in 9 ps and then to 100 K, and relaxed it. r²SCAN at 500 eV (PAW, Γ point, dipole correction) then relaxed it for up to 12 steps, towards 0.12 eV/Å. Atoms tagged 0 stayed where the potentials put them, and those tagged 2 moved as one body. The undoped stacks' and crystalline oxides' values were calculated beforehand in the DFT code, with the same PAW files. A threshold shift is the vacuum step of a blank, which is the same stack with a layer of HfO₂, less this stack's.", "check_against_measurements": "This method missed its check: for six elements, differences between mean shifts were 0.32 V off, where 0.25 was allowed and predicting no change gives 0.44. That supports a large change's direction, and not its size. The other quantities are unchecked. No measured shift was compared for Ca. No measured shift was compared for Ra.", "limits": "There is no silicon channel, gate metal or fixed charge, and the layer was put at the interface by hand. The potentials have no explicit long-range electrostatics. PET-MAD's energies favour large dipoles more than r²SCAN's do, so it probably exaggerates differences between layers. The slab's free faces can set its gap. The melt's height is fixed by an assumed volume for each oxide, which the added thickness mostly repeats.", "note": "This is one small glass. Its step scatters from glass to glass by 0.6 to 1.2 V, depending on the layer, so only the mean of many is a prediction. A state's shares are as the DFT code divides it among the atoms, and another division would give other shares.", "zero_of_the_shifts": "The blank only adds HfO₂ to HfO₂, which should shift nothing, yet its vacuum step lies 0.26 ± 0.05 V from that of the stack with no layer, for an unknown cause. So the zero of these shifts is unsure by about that much, and those from the blank were mostly more negative than the measured ones.", "threshold_shift_of_all_cells_V": {"mean": -1.107, "standard_error": 0.083, "cells": 127, "mean_from_the_stack_with_no_layer": -0.846}, "r2SCAN": {"vacuum_step_hafnia_less_silica_eV": -0.507, "slab_gap_eV": 3.937, "highest_filled_state_shares": {"O": 0.94, "Si": 0.0, "Hf": 0.05, "Ra": 0.0, "Ca": 0.0}, "lowest_empty_state_shares": {"O": 0.61, "Si": 0.06, "Hf": 0.1, "Ra": 0.04, "Ca": 0.2}, "threshold_shift_V": -0.844, "largest_force_left_eV_per_angstrom": 0.533, "dopants": {"Ca": {"effective_coordination_number": 4.55, "oxygen_bond_angstrom": 2.291, "share_of_its_oxygens_on_Si": 0.82, "share_of_its_oxygens_on_Hf": 0.32}, "Ra": {"effective_coordination_number": 6.19, "oxygen_bond_angstrom": 2.863, "share_of_its_oxygens_on_Si": 0.21, "share_of_its_oxygens_on_Hf": 0.86}}, "Si_O_Si_bridges": 42, "oxygens_on_one_Si": 12, "O_O_bonds": 0}, "structure_from_the_learned_potentials": {"cell_angstrom": [10.5, 10.5, 29.0], "elements": "O O O O Si O O Si O Si O Si O O O O O Si Si O O Si Si Si O Si O O O Si O O O Si Si O O O Si O Si O O Si O Si O O Si O O O O O Si O O O O O O Si O Si Si O O O Si O O Si O O Hf O O O O O Hf O Hf Hf O O O Hf Hf O Hf Hf O O Hf Hf O O O O O O O O O Hf O O Hf Hf O O O O O O O Hf O O O Hf Hf Hf O Hf Hf O O O Hf O O O Hf O O O Hf O Hf O Hf O Ra Ca Ca Ra O O Ca Ca O O Ca O O Ca O O", "tags": "1110101011001110101010100111111101010000011100000000000110011100111100011122121222121121222221111111221212212122121121211121112222122112211121221111111111111111", "positions_angstrom": [[9.458, 4.944, 14.099], [5.388, 9.028, 8.886], [9.552, 3.367, 11.972], [5.884, 2.443, 5.664], [0.111, 2.246, 11.426], [0.564, 1.267, 5.579], [6.005, 3.292, 10.84], [8.22, 1.629, 8.464], [7.561, 7.844, 9.969], [2.468, 5.111, 10.692], [4.979, 0.571, 7.43], [3.121, 4.092, 7.847], [5.131, 9.593, 12.518], [0.448, 9.666, 9.861], [7.452, 5.317, 12.351], [8.508, 2.124, 5.425], [1.862, 0.524, 14.509], [9.2, 8.319, 6.042], [1.335, 8.47, 9.153], [8.0, 7.351, 5.436], [6.757, 1.181, 12.389], [5.835, 0.018, 8.683], [1.313, 9.659, 14.022], [1.862, 1.843, 8.942], [3.276, 1.653, 5.796], [4.343, 7.864, 9.214], [8.138, 1.89, 10.067], [3.242, 5.02, 9.214], [9.841, 5.957, 11.736], [8.946, 4.813, 12.554], [8.982, 5.818, 9.224], [0.604, 7.183, 9.758], [7.012, 6.582, 7.713], [10.308, 5.865, 10.169], [3.934, 6.487, 6.334], [2.888, 8.55, 9.694], [9.583, 1.3, 7.661], [5.411, 6.386, 5.64], [4.66, 1.943, 6.614], [0.157, 7.94, 5.392], [6.974, 6.236, 6.111], [9.974, 0.806, 11.884], [3.066, 1.748, 10.016], [6.661, 1.885, 10.855], [1.915, 0.639, 7.85], [9.534, 1.0, 6.058], [1.792, 3.168, 7.979], [2.84, 7.321, 5.475], [8.152, 7.243, 8.673], [7.395, 0.229, 8.276], [2.162, 9.77, 5.589], [4.149, 7.168, 7.776], [7.429, 4.682, 5.793], [3.195, 5.057, 6.559], [1.643, 8.293, 5.972], [5.263, 0.835, 14.635], [4.875, 7.076, 10.511], [9.048, 9.944, 5.791], [7.467, 2.858, 7.706], [9.173, 8.937, 11.989], [3.305, 3.969, 11.522], [5.304, 0.598, 13.031], [4.41, 3.12, 7.703], [1.981, 0.748, 6.205], [3.074, 2.383, 11.509], [0.508, 2.008, 9.866], [5.698, 0.803, 10.083], [1.569, 2.309, 12.198], [7.337, 3.072, 6.098], [9.196, 7.953, 7.645], [1.437, 8.235, 7.569], [10.404, 9.775, 11.409], [1.683, 4.053, 15.581], [10.133, 3.387, 17.429], [2.37, 0.48, 23.18], [0.618, 6.879, 23.604], [4.982, 3.939, 17.632], [2.374, 9.727, 21.595], [7.169, 9.129, 14.721], [5.871, 9.734, 21.592], [9.369, 0.482, 23.178], [5.87, 7.208, 21.793], [1.152, 2.283, 18.293], [5.87, 0.484, 23.176], [2.219, 4.016, 18.785], [0.047, 0.554, 18.613], [5.87, 1.958, 21.786], [9.127, 1.172, 19.866], [7.621, 8.321, 22.076], [7.621, 4.439, 23.549], [5.87, 5.734, 23.181], [0.622, 3.067, 22.078], [4.122, 4.438, 23.552], [4.533, 2.996, 20.004], [5.779, 9.767, 15.975], [10.384, 4.926, 15.886], [4.07, 1.621, 12.521], [4.18, 8.843, 19.814], [2.288, 8.34, 14.194], [0.064, 5.721, 19.542], [0.62, 4.437, 23.549], [9.371, 7.202, 21.783], [0.189, 2.825, 19.952], [7.623, 6.881, 23.603], [1.042, 8.195, 19.93], [7.621, 3.071, 22.075], [2.37, 7.2, 21.789], [3.866, 5.918, 15.735], [4.119, 8.319, 22.079], [9.138, 4.486, 19.015], [7.621, 9.689, 23.551], [0.619, 9.686, 23.546], [2.942, 2.371, 16.911], [2.37, 1.95, 21.788], [6.623, 8.577, 17.477], [2.226, 6.297, 17.747], [4.118, 6.88, 23.608], [5.529, 4.742, 19.543], [9.372, 1.953, 21.788], [7.3, 5.378, 18.997], [7.542, 8.209, 20.018], [2.041, 5.867, 19.723], [4.12, 3.07, 22.077], [2.632, 7.584, 16.115], [7.591, 0.259, 19.206], [4.319, 1.98, 18.306], [2.37, 5.73, 23.181], [5.87, 4.486, 21.594], [4.12, 1.63, 23.604], [4.122, 9.688, 23.553], [3.071, 4.578, 16.955], [7.619, 1.631, 23.601], [9.368, 9.73, 21.593], [9.044, 5.678, 17.156], [6.177, 9.366, 19.285], [9.371, 4.48, 21.591], [0.62, 1.628, 23.607], [4.11, 6.013, 19.674], [2.404, 9.546, 19.306], [2.148, 9.012, 17.428], [9.37, 5.733, 23.175], [5.315, 0.383, 17.743], [0.621, 8.316, 22.075], [2.373, 4.479, 21.596], [9.536, 8.177, 18.169], [6.377, 5.298, 10.308], [8.649, 10.417, 13.769], [6.474, 6.283, 16.147], [4.444, 8.455, 15.787], [2.309, 6.333, 11.698], [0.409, 7.128, 13.389], [2.913, 2.27, 14.626], [2.702, 1.053, 19.112], [10.351, 9.258, 14.529], [6.967, 8.232, 11.966], [7.986, 2.892, 19.865], [1.262, 9.443, 12.299], [3.384, 8.219, 12.085], [0.756, 6.668, 15.577], [0.922, 4.673, 10.211]]}, "structure_after_r2SCAN": {"cell_angstrom": [10.5, 10.5, 29.0], "elements": "O O O O Si O O Si O Si O Si O O O O O Si Si O O Si Si Si O Si O O O Si O O O Si Si O O O Si O Si O O Si O Si O O Si O O O O O Si O O O O O O Si O Si Si O O O Si O O Si O O Hf O O O O O Hf O Hf Hf O O O Hf Hf O Hf Hf O O Hf Hf O O O O O O O O O Hf O O Hf Hf O O O O O O O Hf O O O Hf Hf Hf O Hf Hf O O O Hf O O O Hf O O O Hf O Hf O Hf O Ra Ca Ca Ra O O Ca Ca O O Ca O O Ca O O", "tags": "1110101011001110101010100111111101010000011100000000000110011100111100011122121222121121222221111111221212212122121121211121112222122112211121221111111111111111", "positions_angstrom": [[9.935, 4.761, 14.037], [5.437, 9.014, 8.905], [9.673, 3.193, 11.988], [5.884, 2.443, 5.664], [0.224, 2.095, 11.45], [0.564, 1.267, 5.579], [6.054, 3.367, 10.743], [8.22, 1.629, 8.464], [7.627, 7.778, 10.036], [2.506, 5.087, 10.665], [4.979, 0.571, 7.43], [3.121, 4.092, 7.847], [5.319, 9.59, 12.228], [0.641, 9.631, 9.922], [7.618, 4.974, 12.723], [8.508, 2.124, 5.425], [1.265, 0.356, 14.631], [9.2, 8.319, 6.042], [1.426, 8.404, 9.167], [8.0, 7.351, 5.436], [6.81, 1.281, 12.336], [5.835, 0.018, 8.683], [1.43, 9.331, 14.166], [1.862, 1.843, 8.942], [3.276, 1.653, 5.796], [4.419, 7.813, 9.219], [8.179, 1.902, 10.057], [3.233, 5.033, 9.184], [9.792, 5.819, 11.667], [9.152, 4.614, 12.618], [9.006, 5.792, 9.162], [0.63, 7.141, 9.755], [7.012, 6.582, 7.713], [10.32, 5.811, 10.114], [3.934, 6.487, 6.334], [2.966, 8.47, 9.707], [9.583, 1.3, 7.661], [5.411, 6.386, 5.64], [4.66, 1.943, 6.614], [0.157, 7.94, 5.392], [6.974, 6.236, 6.111], [10.124, 0.656, 11.919], [3.098, 1.745, 9.971], [6.688, 1.948, 10.812], [1.915, 0.639, 7.85], [9.534, 1.0, 6.058], [1.792, 3.168, 7.979], [2.84, 7.321, 5.475], [8.152, 7.243, 8.673], [7.395, 0.229, 8.276], [2.162, 9.77, 5.589], [4.149, 7.168, 7.776], [7.429, 4.682, 5.793], [3.195, 5.057, 6.559], [1.643, 8.293, 5.972], [5.24, 0.465, 14.507], [4.933, 6.972, 10.473], [9.048, 9.944, 5.791], [7.467, 2.858, 7.706], [9.495, 8.742, 12.057], [3.332, 3.939, 11.48], [5.449, 0.522, 12.9], [4.41, 3.12, 7.703], [1.981, 0.748, 6.205], [3.171, 2.353, 11.471], [0.528, 1.957, 9.871], [5.716, 0.874, 10.037], [1.692, 2.166, 12.192], [7.337, 3.072, 6.098], [9.196, 7.953, 7.645], [1.437, 8.235, 7.569], [10.644, 9.648, 11.478], [2.427, 3.579, 15.246], [10.89, 2.854, 17.062], [3.18, -0.133, 22.799], [1.427, 6.265, 23.223], [5.752, 3.312, 17.257], [3.183, 9.114, 21.215], [7.597, 9.373, 14.347], [6.68, 9.121, 21.211], [10.179, -0.132, 22.797], [6.68, 6.594, 21.412], [1.883, 1.699, 17.919], [6.68, -0.129, 22.795], [2.991, 3.443, 18.436], [0.789, -0.03, 18.189], [6.68, 1.344, 21.405], [9.89, 0.525, 19.487], [8.431, 7.708, 21.695], [8.43, 3.825, 23.168], [6.679, 5.12, 22.8], [1.431, 2.453, 21.697], [4.931, 3.824, 23.172], [5.329, 2.38, 19.638], [6.135, 9.228, 15.599], [11.178, 4.52, 15.624], [4.178, 1.547, 12.433], [5.005, 8.213, 19.512], [2.736, 8.392, 14.254], [0.873, 5.133, 19.277], [1.43, 3.823, 23.168], [10.18, 6.589, 21.402], [0.955, 2.221, 19.582], [8.433, 6.268, 23.222], [1.916, 7.605, 19.509], [8.431, 2.457, 21.694], [3.18, 6.586, 21.409], [4.678, 5.383, 15.498], [4.929, 7.706, 21.699], [9.959, 3.906, 18.71], [8.43, 9.075, 23.17], [1.428, 9.073, 23.166], [3.597, 1.797, 16.591], [3.18, 1.336, 21.407], [7.058, 7.968, 16.98], [2.883, 5.726, 17.34], [4.928, 6.266, 23.227], [6.325, 4.123, 19.162], [10.181, 1.339, 21.407], [8.099, 4.716, 18.631], [8.293, 7.592, 19.607], [2.824, 5.329, 19.339], [4.929, 2.457, 21.697], [3.442, 7.014, 15.705], [8.435, -0.419, 18.701], [5.025, 1.418, 17.948], [3.179, 5.117, 22.8], [6.679, 3.872, 21.213], [4.929, 1.016, 23.223], [4.931, 9.074, 23.172], [3.84, 4.011, 16.627], [8.429, 1.018, 23.22], [10.177, 9.117, 21.212], [9.926, 5.212, 16.941], [6.947, 8.734, 18.844], [10.181, 3.866, 21.211], [1.43, 1.014, 23.226], [4.907, 5.402, 19.202], [3.282, 8.969, 18.97], [3.411, 8.474, 17.058], [10.18, 5.119, 22.794], [5.997, -0.182, 17.432], [1.431, 7.702, 21.694], [3.182, 3.865, 21.216], [10.315, 7.656, 17.83], [6.564, 5.405, 10.63], [9.405, 10.419, 14.128], [7.272, 5.56, 15.728], [5.151, 7.801, 14.79], [2.367, 6.304, 11.684], [0.698, 6.848, 13.199], [3.014, 1.594, 14.475], [3.43, 0.477, 18.782], [10.594, 8.563, 14.626], [7.296, 8.534, 12.095], [8.78, 2.249, 19.499], [1.464, 9.325, 12.422], [3.66, 8.116, 12.131], [1.603, 6.196, 15.13], [0.956, 4.643, 10.202]]}, "run_times": ["melt and quench of 2 cells with the learned potential PET-MAD, 64 runs (160 atoms): 3,443 to 6,582 s each on 4 vCPUs (AMD EPYC, Intel Xeon).", "r²SCAN relaxation, 127 runs (160 atoms): 231 to 2,718 s each on 16 vCPUs (AMD EPYC, Intel Xeon).", "HSE06 single point, 4 runs (160 atoms): 812 to 946 s each on 16 vCPUs (Intel Xeon)."]}